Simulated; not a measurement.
{"material": "amorphous Al₀.₆Ga₀.₄O₁.₅ on 4H-SiC", "family": "amorphous insulators on GaN and silicon carbide", "design": {"channel": "4H-SiC", "host": "Al", "guest": "Ga", "share": 0.4, "nitrogen": 0}, "what": "one periodic stack of amorphous Al₀.₆Ga₀.₄O₁.₅ and 4H-SiC(0001), with two interfaces", "formula": "Al28Ga18C120H24O81Si120", "method": "Quenched from the melt with the learned potential PET-MAD, and partly relaxed in r²SCAN with the channel's inner planes held. The barriers use this stack's line-up, HSE06 edges for the channel, and dielectric-dependent PBE0 edges for the vibrating glass. The channel is two mirrored halves, whose backs are capped with hydrogen and face each other across a gap.", "check_against_measurements": {"summary": "Barriers for holes were compared with 18 photoemission values from three groups, mostly of simple oxides on GaN. A change of insulator within one group's values was 0.63 eV off, against 1.03 eV for predicting no change, but among the metal oxides alone it was hardly better than predicting no change. Barriers for electrons failed the same check (1.6 eV off, no better than no change), and oxynitrides, the interface's own dipole and the other properties are unchecked.", "properties": {"barrier for holes": {"bar": "missed, with an error in a change of 0.63 eV, where 0.5 was allowed and predicting no change gives 1.03", "least_change_taken_as_resolved": "0.65 eV"}}, "failed": {"barrier for electrons": "an error in a change of 1.63 eV, against a bar of 0.50 and 1.60 for predicting no change"}}, "known_limit": "Against 12 measured cases on GaN and SiC, ten of this method's conduction edges were within about 0.8 eV, as often high as low. MgO's was about 3 eV too low, and that of an oxide of Al and Ti 1.5 eV too high. So a change in the barrier for electrons between insulators was no better than predicting none.", "caveats": ["By our own rule, a cell is partly crystallised if its cations' strongest Bragg peak is over half a perfect crystal's. Glassy ones have 0.15 to 0.4 of it, and some lie between.", "The hybrid's gaps of these glasses can miss those of real films by about 2 eV either way. Silica's is 9.9 eV against a measured 8.9 (Afanas'ev and Stesmans, 2000), and MgO's barriers on GaN are 2.3 eV for holes and 0.1 for electrons, against a measured 1.2 and 2.8 (Supardan and colleagues, 2019)."], "against_photoemission": "This very pair wasn't compared. In the check's Al₂O₃ on 4H-SiC, the insulator's conduction edge over the channel's valence edge is 0.82 eV below one group's measured value, and the barrier for holes is 0.71 eV above one group's measured value. This design may miss by another amount.", "quench_ps": 13.8, "partly_crystallised": false, "strongest_bragg_peak_of_the_cations": 0.298, "barriers_ev": {"electrons": -0.54, "holes": 3.488}, "r2scan_gap_at_one_k_point_ev": 2.208, "largest_force_left_ev_angstrom": 0.041, "structure_from_learned_potential": {"lattice_angstrom": [[9.228, 5.328, 0.0], [-9.228, 5.328, 0.0], [0.0, 0.0, 45.22]], "sites_fractional": [["Si", 0.9993, 0.4962, 0.6048], ["Si", 0.1708, 0.8336, 0.6048], ["Si", 0.0064, 0.0015, 0.6066], ["Si", 0.1705, 0.335, 0.6079], ["Si", 0.333, 0.6665, 0.6071], ["Si", 0.3391, 0.1718, 0.6067], ["Si", 0.5058, 0.5037, 0.6052], ["Si", 0.6701, 0.837, 0.6064], ["Si", 0.5061, 0.0023, 0.6083], ["Si", 0.6689, 0.3356, 0.6058], ["Si", 0.8374, 0.6721, 0.6049], ["Si", 0.8383, 0.1688, 0.6064], ["C", 0.1676, 0.6655, 0.5917], ["C", 0.3392, 0.0026, 0.5933], ["C", 0.1702, 0.1685, 0.5929], ["C", 0.3369, 0.5015, 0.5929], ["C", 0.5022, 0.8349, 0.5932], ["C", 0.5041, 0.3367, 0.5916], ["C", 0.6705, 0.6713, 0.592], ["C", 0.8379, 0.0009, 0.5926], ["C", 0.6697, 0.1687, 0.5928], ["C", 0.8342, 0.5028, 0.5919], ["C", 0.0042, 0.8356, 0.5916], ["C", 0.0042, 0.3325, 0.5919], ["Si", 0.167, 0.6663, 0.5503], ["Si", 0.335, 0.0007, 0.551], ["Si", 0.167, 0.1671, 0.5509], ["Si", 0.3334, 0.5, 0.5509], ["Si", 0.5002, 0.8338, 0.551], ["Si", 0.5004, 0.3337, 0.5502], ["Si", 0.6671, 0.6676, 0.5502], ["Si", 0.8342, 0.0002, 0.5507], ["Si", 0.6668, 0.1667, 0.5508], ["Si", 0.8332, 0.5004, 0.5502], ["Si", 0.0006, 0.8338, 0.5501], ["Si", 0.0009, 0.3327, 0.5505], ["C", 0.1667, 0.5, 0.5365], ["C", 0.3333, 0.8333, 0.5365], ["C", 0.1667, 1.0, 0.5365], ["C", 0.3333, 0.3333, 0.5365], ["C", 0.5, 0.6667, 0.5365], ["C", 0.5, 0.1667, 0.5365], ["C", 0.6667, 0.5, 0.5365], ["C", 0.8333, 0.8333, 0.5365], ["C", 0.6667, 1.0, 0.5365], ["C", 0.8333, 0.3333, 0.5365], ["C", 0.0, 0.6667, 0.5365], ["C", 0.0, 0.1667, 0.5365], ["Si", 0.1667, 0.5, 0.4947], ["Si", 0.3333, 0.8333, 0.4947], ["Si", 0.1667, 1.0, 0.4947], ["Si", 0.3333, 0.3333, 0.4947], ["Si", 0.5, 0.6667, 0.4947], ["Si", 0.5, 0.1667, 0.4947], ["Si", 0.6667, 0.5, 0.4947], ["Si", 0.8333, 0.8333, 0.4947], ["Si", 0.6667, 1.0, 0.4947], ["Si", 0.8333, 0.3333, 0.4947], ["Si", 0.0, 0.6667, 0.4947], ["Si", 0.0, 0.1667, 0.4947], ["C", 0.1667, 0.6667, 0.4807], ["C", 0.3333, 0.0, 0.4807], ["C", 0.1667, 0.1667, 0.4807], ["C", 0.3333, 0.5, 0.4807], ["C", 0.5, 0.8333, 0.4807], ["C", 0.5, 0.3333, 0.4807], ["C", 0.6667, 0.6667, 0.4807], ["C", 0.8333, 0.0, 0.4807], ["C", 0.6667, 0.1667, 0.4807], ["C", 0.8333, 0.5, 0.4807], ["C", 0.0, 0.8333, 0.4807], ["C", 0.0, 0.3333, 0.4807], ["Si", 0.1667, 0.6667, 0.439], ["Si", 0.3333, 0.0, 0.439], ["Si", 0.1667, 0.1667, 0.439], ["Si", 0.3333, 0.5, 0.439], ["Si", 0.5, 0.8333, 0.439], ["Si", 0.5, 0.3333, 0.439], ["Si", 0.6667, 0.6667, 0.439], ["Si", 0.8333, 0.0, 0.439], ["Si", 0.6667, 0.1667, 0.439], ["Si", 0.8333, 0.5, 0.439], ["Si", 0.0, 0.8333, 0.439], ["Si", 0.0, 0.3333, 0.439], ["C", 1.0, 0.5, 0.4252], ["C", 0.1667, 0.8333, 0.4252], ["C", 0.0, 0.0, 0.4252], ["C", 0.1667, 0.3333, 0.4252], ["C", 0.3333, 0.6667, 0.4252], ["C", 0.3333, 0.1667, 0.4252], ["C", 0.5, 0.5, 0.4252], ["C", 0.6667, 0.8333, 0.4252], ["C", 0.5, 1.0, 0.4252], ["C", 0.6667, 0.3333, 0.4252], ["C", 0.8333, 0.6667, 0.4252], ["C", 0.8333, 0.1667, 0.4252], ["Si", 1.0, 0.5, 0.3833], ["Si", 0.1667, 0.8333, 0.3833], ["Si", 0.0, 0.0, 0.3833], ["Si", 0.1667, 0.3333, 0.3833], ["Si", 0.3333, 0.6667, 0.3833], ["Si", 0.3333, 0.1667, 0.3833], ["Si", 0.5, 0.5, 0.3833], ["Si", 0.6667, 0.8333, 0.3833], ["Si", 0.5, 1.0, 0.3833], ["Si", 0.6667, 0.3333, 0.3833], ["Si", 0.8333, 0.6667, 0.3833], ["Si", 0.8333, 0.1667, 0.3833], ["C", 0.1667, 0.6667, 0.3694], ["C", 0.3333, 0.0, 0.3694], ["C", 0.1667, 0.1667, 0.3694], ["C", 0.3333, 0.5, 0.3694], ["C", 0.5, 0.8333, 0.3694], ["C", 0.5, 0.3333, 0.3694], ["C", 0.6667, 0.6667, 0.3694], ["C", 0.8333, 0.0, 0.3694], ["C", 0.6667, 0.1667, 0.3694], ["C", 0.8333, 0.5, 0.3694], ["C", 0.0, 0.8333, 0.3694], ["C", 0.0, 0.3333, 0.3694], ["H", 0.1667, 0.6667, 0.3457], ["H", 0.3333, 0.0, 0.3457], ["H", 0.1667, 0.1667, 0.3457], ["H", 0.3333, 0.5, 0.3457], ["H", 0.5, 0.8333, 0.3457], ["H", 0.5, 0.3333, 0.3457], ["H", 0.6667, 0.6667, 0.3457], ["H", 0.8333, 0.0, 0.3457], ["H", 0.6667, 0.1667, 0.3457], ["H", 0.8333, 0.5, 0.3457], ["H", 0.0, 0.8333, 0.3457], ["H", 0.0, 0.3333, 0.3457], ["Si", 0.9881, 0.4976, 0.9985], ["Si", 0.1652, 0.8366, 0.9985], ["Si", 0.9936, 0.9981, 0.9987], ["Si", 0.1644, 0.3381, 0.9991], ["Si", 0.3341, 0.6702, 0.9982], ["Si", 0.3287, 0.1669, 0.0004], ["Si", 0.4982, 0.5041, 0.0011], ["Si", 0.666, 0.8357, 0.0011], ["Si", 0.4986, 0.9976, 0.0012], ["Si", 0.6584, 0.3309, 0.0009], ["Si", 0.8328, 0.6715, 0.9987], ["Si", 0.8281, 0.1674, 0.0003], ["C", 0.1623, 0.6663, 0.0113], ["C", 0.3319, 0.0011, 0.0134], ["C", 0.1618, 0.167, 0.0125], ["C", 0.3305, 0.503, 0.0137], ["C", 0.4981, 0.833, 0.0148], ["C", 0.4942, 0.333, 0.0145], ["C", 0.6667, 0.6697, 0.014], ["C", 0.8321, 0.0028, 0.0141], ["C", 0.6632, 0.1673, 0.0144], ["C", 0.8255, 0.5005, 0.0135], ["C", 0.9997, 0.8359, 0.0134], ["C", 0.9959, 0.3346, 0.0132], ["Si", 0.1658, 0.6664, 0.0545], ["Si", 0.3328, 1.0, 0.0555], ["Si", 0.1656, 0.1666, 0.0551], ["Si", 0.3327, 0.5009, 0.0554], ["Si", 0.4995, 0.8328, 0.056], ["Si", 0.499, 0.3331, 0.056], ["Si", 0.667, 0.6673, 0.0556], ["Si", 0.8336, 0.0006, 0.0557], ["Si", 0.6664, 0.1668, 0.056], ["Si", 0.8321, 0.5004, 0.0553], ["Si", 0.0, 0.8338, 0.0552], ["Si", 0.9995, 0.3338, 0.0552], ["C", 0.1667, 0.5, 0.0695], ["C", 0.3333, 0.8333, 0.0695], ["C", 0.1667, 1.0, 0.0695], ["C", 0.3333, 0.3333, 0.0695], ["C", 0.5, 0.6667, 0.0695], ["C", 0.5, 0.1667, 0.0695], ["C", 0.6667, 0.5, 0.0695], ["C", 0.8333, 0.8333, 0.0695], ["C", 0.6667, 1.0, 0.0695], ["C", 0.8333, 0.3333, 0.0695], ["C", 0.0, 0.6667, 0.0695], ["C", 0.0, 0.1667, 0.0695], ["Si", 0.1667, 0.5, 0.1114], ["Si", 0.3333, 0.8333, 0.1114], ["Si", 0.1667, 1.0, 0.1114], ["Si", 0.3333, 0.3333, 0.1114], ["Si", 0.5, 0.6667, 0.1114], ["Si", 0.5, 0.1667, 0.1114], ["Si", 0.6667, 0.5, 0.1114], ["Si", 0.8333, 0.8333, 0.1114], ["Si", 0.6667, 1.0, 0.1114], ["Si", 0.8333, 0.3333, 0.1114], ["Si", 0.0, 0.6667, 0.1114], ["Si", 0.0, 0.1667, 0.1114], ["C", 0.1667, 0.6667, 0.1253], ["C", 0.3333, 0.0, 0.1253], ["C", 0.1667, 0.1667, 0.1253], ["C", 0.3333, 0.5, 0.1253], ["C", 0.5, 0.8333, 0.1253], ["C", 0.5, 0.3333, 0.1253], ["C", 0.6667, 0.6667, 0.1253], ["C", 0.8333, 0.0, 0.1253], ["C", 0.6667, 0.1667, 0.1253], ["C", 0.8333, 0.5, 0.1253], ["C", 0.0, 0.8333, 0.1253], ["C", 0.0, 0.3333, 0.1253], ["Si", 0.1667, 0.6667, 0.1671], ["Si", 0.3333, 0.0, 0.1671], ["Si", 0.1667, 0.1667, 0.1671], ["Si", 0.3333, 0.5, 0.1671], ["Si", 0.5, 0.8333, 0.1671], ["Si", 0.5, 0.3333, 0.1671], ["Si", 0.6667, 0.6667, 0.1671], ["Si", 0.8333, 0.0, 0.1671], ["Si", 0.6667, 0.1667, 0.1671], ["Si", 0.8333, 0.5, 0.1671], ["Si", 0.0, 0.8333, 0.1671], ["Si", 0.0, 0.3333, 0.1671], ["C", 1.0, 0.5, 0.1808], ["C", 0.1667, 0.8333, 0.1808], ["C", 0.0, 0.0, 0.1808], ["C", 0.1667, 0.3333, 0.1808], ["C", 0.3333, 0.6667, 0.1808], ["C", 0.3333, 0.1667, 0.1808], ["C", 0.5, 0.5, 0.1808], ["C", 0.6667, 0.8333, 0.1808], ["C", 0.5, 1.0, 0.1808], ["C", 0.6667, 0.3333, 0.1808], ["C", 0.8333, 0.6667, 0.1808], ["C", 0.8333, 0.1667, 0.1808], ["Si", 1.0, 0.5, 0.2227], ["Si", 0.1667, 0.8333, 0.2227], ["Si", 0.0, 0.0, 0.2227], ["Si", 0.1667, 0.3333, 0.2227], ["Si", 0.3333, 0.6667, 0.2227], ["Si", 0.3333, 0.1667, 0.2227], ["Si", 0.5, 0.5, 0.2227], ["Si", 0.6667, 0.8333, 0.2227], ["Si", 0.5, 1.0, 0.2227], ["Si", 0.6667, 0.3333, 0.2227], ["Si", 0.8333, 0.6667, 0.2227], ["Si", 0.8333, 0.1667, 0.2227], ["C", 0.1667, 0.6667, 0.2367], ["C", 0.3333, 0.0, 0.2367], ["C", 0.1667, 0.1667, 0.2367], ["C", 0.3333, 0.5, 0.2367], ["C", 0.5, 0.8333, 0.2367], ["C", 0.5, 0.3333, 0.2367], ["C", 0.6667, 0.6667, 0.2367], ["C", 0.8333, 0.0, 0.2367], ["C", 0.6667, 0.1667, 0.2367], ["C", 0.8333, 0.5, 0.2367], ["C", 0.0, 0.8333, 0.2367], ["C", 0.0, 0.3333, 0.2367], ["H", 0.1667, 0.6667, 0.2603], ["H", 0.3333, 0.0, 0.2603], ["H", 0.1667, 0.1667, 0.2603], ["H", 0.3333, 0.5, 0.2603], ["H", 0.5, 0.8333, 0.2603], ["H", 0.5, 0.3333, 0.2603], ["H", 0.6667, 0.6667, 0.2603], ["H", 0.8333, 0.0, 0.2603], ["H", 0.6667, 0.1667, 0.2603], ["H", 0.8333, 0.5, 0.2603], ["H", 0.0, 0.8333, 0.2603], ["H", 0.0, 0.3333, 0.2603], ["Ga", 0.2126, 0.6842, 0.6708], ["O", 0.9572, 0.6245, 0.7361], ["Ga", 0.1015, 0.3652, 0.9292], ["O", 0.96, 0.3102, 0.7419], ["Ga", 0.041, 0.5049, 0.7212], ["O", 0.826, 0.8791, 0.9136], ["O", 0.401, 0.1101, 0.7986], ["O", 0.1077, 0.9289, 0.9114], ["O", 0.6599, 0.9936, 0.9227], ["O", 0.9254, 0.787, 0.8573], ["O", 0.0145, 0.4622, 0.9116], ["O", 0.0165, 0.9862, 0.6429], ["Al", 0.0881, 0.491, 0.8761], ["O", 0.4991, 0.2387, 0.86], ["O", 0.8317, 0.1554, 0.642], ["Al", 0.9273, 0.8044, 0.9324], ["Ga", 0.5005, 0.3387, 0.6654], ["Al", 0.8262, 0.9175, 0.7796], ["O", 0.3121, 0.8433, 0.6944], ["Al", 0.8713, 0.4689, 0.9294], ["O", 0.5281, 0.0025, 0.645], ["O", 0.59, 0.383, 0.8077], ["O", 0.0764, 0.1024, 0.858], ["O", 0.6548, 0.8148, 0.8513], ["O", 0.2533, 0.9429, 0.8518], ["Al", 0.5161, 0.8258, 0.9441], ["O", 0.9816, 0.4752, 0.64], ["Al", 0.8372, 0.0181, 0.9418], ["O", 0.6887, 0.9531, 0.7982], ["O", 0.6301, 0.3067, 0.964], ["O", 0.7568, 0.7353, 0.8004], ["O", 0.1434, 0.3627, 0.8015], ["Al", 0.4273, 0.0798, 0.8371], ["Al", 0.3274, 0.2377, 0.7143], ["O", 0.1708, 0.8557, 0.9623], ["O", 0.1868, 0.9458, 0.749], ["Al", 0.2267, 0.3818, 0.6801], ["O", 0.172, 0.5071, 0.6938], ["O", 0.8075, 0.1556, 0.9636], ["O", 0.687, 0.4444, 0.7589], ["Al", 0.7687, 0.8813, 0.7179], ["O", 0.0157, 0.6423, 0.6809], ["O", 0.4521, 0.0844, 0.9178], ["O", 0.3575, 0.1905, 0.6419], ["Al", 0.8588, 0.6097, 0.8726], ["O", 0.895, 0.4017, 0.7958], ["O", 0.0111, 0.8873, 0.6943], ["Al", 0.3337, 0.4897, 0.8127], ["O", 0.1605, 0.5619, 0.7581], ["O", 0.9712, 0.1727, 0.9175], ["O", 0.6434, 0.7283, 0.7007], ["Al", 0.037, 0.3953, 0.776], ["O", 0.1698, 0.347, 0.9635], ["Al", 0.4055, 0.2851, 0.7867], ["O", 0.4956, 0.3671, 0.9114], ["O", 0.8457, 0.6857, 0.9631], ["Ga", 0.6632, 0.665, 0.6657], ["O", 0.3223, 0.6611, 0.6427], ["Ga", 0.7747, 0.1924, 0.7246], ["Ga", 0.1018, 0.947, 0.8701], ["Al", 0.5453, 0.249, 0.898], ["O", 0.768, 0.0653, 0.8671], ["O", 0.6599, 0.1738, 0.7601], ["O", 0.1517, 0.1984, 0.6979], ["O", 0.2134, 0.8, 0.801], ["Ga", 0.2726, 0.0065, 0.9367], ["O", 0.5021, 0.4969, 0.9655], ["Al", 0.2842, 0.7092, 0.7785], ["O", 0.5004, 0.7376, 0.9065], ["O", 0.3159, 0.2837, 0.8204], ["O", 0.5293, 0.5123, 0.6417], ["O", 0.669, 0.345, 0.6428], ["Al", 0.5103, 0.4013, 0.8447], ["O", 0.862, 0.8401, 0.7463], ["Al", 0.4887, 0.3473, 0.9489], ["Ga", 0.7693, 0.5011, 0.7225], ["Ga", 0.1112, 0.1836, 0.8191], ["O", 0.336, 0.1748, 0.9627], ["O", 0.4446, 0.1848, 0.6955], ["O", 0.9849, 0.0416, 0.7964], ["Ga", 0.8439, 0.4654, 0.6655], ["O", 0.6422, 0.0694, 0.696], ["O", 0.1735, 0.3343, 0.6436], ["Al", 0.0146, 0.7922, 0.6626], ["O", 0.6739, 0.8393, 0.6435], ["Al", 0.6591, 0.9863, 0.835], ["O", 0.4749, 0.9393, 0.8388], ["O", 0.3393, 0.659, 0.8104], ["Al", 0.297, 0.9553, 0.7765], ["O", 0.8468, 0.0151, 0.6896], ["O", 0.6885, 0.5548, 0.8549], ["O", 0.349, 0.2433, 0.7514], ["Al", 0.7065, 0.0121, 0.6638], ["O", 0.1653, 0.828, 0.6409], ["O", 0.0091, 0.3227, 0.8542], ["Ga", 0.9606, 0.16, 0.8778], ["O", 0.7002, 0.5106, 0.686], ["O", 0.3968, 0.4012, 0.6918], ["Al", 0.6387, 0.1394, 0.9407], ["Al", 0.6067, 0.9904, 0.7681], ["O", 0.2452, 0.6547, 0.8647], ["O", 0.8417, 0.6885, 0.6425], ["Al", 0.0189, 0.0483, 0.6792], ["Ga", 0.0211, 0.8216, 0.7328], ["O", 0.4242, 0.5128, 0.8488], ["Ga", 0.6806, 0.8838, 0.891], ["O", 0.2169, 0.434, 0.895], ["O", 0.97, 0.985, 0.9622], ["O", 0.5072, 0.9894, 0.9647], ["Ga", 0.38, 0.5928, 0.8815], ["O", 0.9355, 0.5113, 0.8582], ["O", 0.6718, 0.8498, 0.9647], ["O", 0.8335, 0.3767, 0.7043], ["O", 0.4183, 0.8839, 0.7647], ["O", 0.879, 0.6254, 0.911], ["Al", 0.2937, 0.7838, 0.8356], ["Al", 0.6998, 0.3091, 0.7878], ["Ga", 0.864, 0.3414, 0.8358], ["O", 0.3603, 0.6924, 0.9626], ["O", 0.7335, 0.9799, 0.745], ["O", 0.6858, 0.1943, 0.8232], ["O", 0.9536, 0.4788, 0.9635], ["Ga", 0.6443, 0.5578, 0.7832], ["Al", 0.754, 0.7355, 0.8397], ["O", 0.7202, 0.2967, 0.9136], ["Ga", 0.4499, 0.0202, 0.6837], ["O", 0.4511, 0.4937, 0.7839]]}, "structure_after_r2scan": {"lattice_angstrom": [[9.228, 5.328, 0.0], [-9.228, 5.328, 0.0], [0.0, 0.0, 45.22]], "sites_fractional": [["Si", 0.9998, 0.4957, 0.6049], ["Si", 0.1705, 0.8325, 0.6046], ["Si", 0.0056, 0.9998, 0.6064], ["Si", 0.1699, 0.3336, 0.6078], ["Si", 0.332, 0.6651, 0.6072], ["Si", 0.3387, 0.1705, 0.6067], ["Si", 0.5048, 0.5019, 0.6051], ["Si", 0.669, 0.8353, 0.6062], ["Si", 0.5052, 0.0009, 0.6081], ["Si", 0.6688, 0.334, 0.6056], ["Si", 0.8361, 0.6702, 0.6045], ["Si", 0.8374, 0.167, 0.6066], ["C", 0.1674, 0.6647, 0.5917], ["C", 0.3385, 0.0016, 0.5934], ["C", 0.1697, 0.1672, 0.593], ["C", 0.3363, 0.5004, 0.5931], ["C", 0.5013, 0.8335, 0.5933], ["C", 0.5037, 0.3353, 0.5917], ["C", 0.6694, 0.6698, 0.592], ["C", 0.8373, 0.9996, 0.5927], ["C", 0.6694, 0.1674, 0.5928], ["C", 0.8343, 0.5016, 0.5921], ["C", 0.0035, 0.8342, 0.5916], ["C", 0.0034, 0.3314, 0.5921], ["Si", 0.1669, 0.666, 0.5503], ["Si", 0.3349, 0.0005, 0.5509], ["Si", 0.1669, 0.1668, 0.5509], ["Si", 0.3334, 0.4998, 0.5509], ["Si", 0.5, 0.8335, 0.551], ["Si", 0.5004, 0.3334, 0.5502], ["Si", 0.6669, 0.6675, 0.5501], ["Si", 0.8342, 0.0, 0.5507], ["Si", 0.6668, 0.1665, 0.5508], ["Si", 0.8333, 0.5002, 0.5502], ["Si", 0.0005, 0.8335, 0.55], ["Si", 0.0008, 0.3324, 0.5506], ["C", 0.1667, 0.5, 0.5365], ["C", 0.3333, 0.8333, 0.5365], ["C", 0.1667, 1.0, 0.5365], ["C", 0.3333, 0.3333, 0.5365], ["C", 0.5, 0.6667, 0.5365], ["C", 0.5, 0.1667, 0.5365], ["C", 0.6667, 0.5, 0.5365], ["C", 0.8333, 0.8333, 0.5365], ["C", 0.6667, 1.0, 0.5365], ["C", 0.8333, 0.3333, 0.5365], ["C", 0.0, 0.6667, 0.5365], ["C", 0.0, 0.1667, 0.5365], ["Si", 0.1667, 0.5, 0.4947], ["Si", 0.3333, 0.8333, 0.4947], ["Si", 0.1667, 1.0, 0.4947], ["Si", 0.3333, 0.3333, 0.4947], ["Si", 0.5, 0.6667, 0.4947], ["Si", 0.5, 0.1667, 0.4947], ["Si", 0.6667, 0.5, 0.4947], ["Si", 0.8333, 0.8333, 0.4947], ["Si", 0.6667, 1.0, 0.4947], ["Si", 0.8333, 0.3333, 0.4947], ["Si", 0.0, 0.6667, 0.4947], ["Si", 0.0, 0.1667, 0.4947], ["C", 0.1667, 0.6667, 0.4807], ["C", 0.3333, 0.0, 0.4807], ["C", 0.1667, 0.1667, 0.4807], ["C", 0.3333, 0.5, 0.4807], ["C", 0.5, 0.8333, 0.4807], ["C", 0.5, 0.3333, 0.4807], ["C", 0.6667, 0.6667, 0.4807], ["C", 0.8333, 0.0, 0.4807], ["C", 0.6667, 0.1667, 0.4807], ["C", 0.8333, 0.5, 0.4807], ["C", 0.0, 0.8333, 0.4807], ["C", 0.0, 0.3333, 0.4807], ["Si", 0.1667, 0.6667, 0.439], ["Si", 0.3333, 0.0, 0.439], ["Si", 0.1667, 0.1667, 0.439], ["Si", 0.3333, 0.5, 0.439], ["Si", 0.5, 0.8333, 0.439], ["Si", 0.5, 0.3333, 0.439], ["Si", 0.6667, 0.6667, 0.439], ["Si", 0.8333, 0.0, 0.439], ["Si", 0.6667, 0.1667, 0.439], ["Si", 0.8333, 0.5, 0.439], ["Si", 0.0, 0.8333, 0.439], ["Si", 0.0, 0.3333, 0.439], ["C", 1.0, 0.5, 0.4252], ["C", 0.1667, 0.8333, 0.4252], ["C", 0.0, 0.0, 0.4252], ["C", 0.1667, 0.3333, 0.4252], ["C", 0.3333, 0.6667, 0.4252], ["C", 0.3333, 0.1667, 0.4252], ["C", 0.5, 0.5, 0.4252], ["C", 0.6667, 0.8333, 0.4252], ["C", 0.5, 1.0, 0.4252], ["C", 0.6667, 0.3333, 0.4252], ["C", 0.8333, 0.6667, 0.4252], ["C", 0.8333, 0.1667, 0.4252], ["Si", 1.0, 0.5, 0.3833], ["Si", 0.1667, 0.8333, 0.3833], ["Si", 0.0, 0.0, 0.3833], ["Si", 0.1667, 0.3333, 0.3833], ["Si", 0.3333, 0.6667, 0.3833], ["Si", 0.3333, 0.1667, 0.3833], ["Si", 0.5, 0.5, 0.3833], ["Si", 0.6667, 0.8333, 0.3833], ["Si", 0.5, 1.0, 0.3833], ["Si", 0.6667, 0.3333, 0.3833], ["Si", 0.8333, 0.6667, 0.3833], ["Si", 0.8333, 0.1667, 0.3833], ["C", 0.1667, 0.6667, 0.3694], ["C", 0.3333, 0.0, 0.3694], ["C", 0.1667, 0.1667, 0.3694], ["C", 0.3333, 0.5, 0.3694], ["C", 0.5, 0.8333, 0.3694], ["C", 0.5, 0.3333, 0.3694], ["C", 0.6667, 0.6667, 0.3694], ["C", 0.8333, 0.0, 0.3694], ["C", 0.6667, 0.1667, 0.3694], ["C", 0.8333, 0.5, 0.3694], ["C", 0.0, 0.8333, 0.3694], ["C", 0.0, 0.3333, 0.3694], ["H", 0.1667, 0.6667, 0.3457], ["H", 0.3333, 0.0, 0.3457], ["H", 0.1667, 0.1667, 0.3457], ["H", 0.3333, 0.5, 0.3457], ["H", 0.5, 0.8333, 0.3457], ["H", 0.5, 0.3333, 0.3457], ["H", 0.6667, 0.6667, 0.3457], ["H", 0.8333, 0.0, 0.3457], ["H", 0.6667, 0.1667, 0.3457], ["H", 0.8333, 0.5, 0.3457], ["H", 0.0, 0.8333, 0.3457], ["H", 0.0, 0.3333, 0.3457], ["Si", 0.9888, 0.4955, 0.9987], ["Si", 0.1642, 0.8342, 0.9988], ["Si", 0.9936, 0.9958, 0.999], ["Si", 0.1642, 0.3353, 0.9992], ["Si", 0.3333, 0.6677, 0.9984], ["Si", 0.3287, 0.1649, 0.0004], ["Si", 0.4979, 0.5015, 0.0009], ["Si", 0.6653, 0.8329, 0.0014], ["Si", 0.4984, 0.9954, 0.0013], ["Si", 0.6593, 0.3291, 0.0009], ["Si", 0.8327, 0.6689, 0.9989], ["Si", 0.8282, 0.1651, 0.0003], ["C", 0.1621, 0.6645, 0.0114], ["C", 0.3319, 0.9992, 0.0133], ["C", 0.162, 0.165, 0.0125], ["C", 0.3304, 0.5007, 0.0136], ["C", 0.4977, 0.831, 0.0149], ["C", 0.4946, 0.3312, 0.0144], ["C", 0.6661, 0.6672, 0.0139], ["C", 0.8317, 0.0006, 0.0141], ["C", 0.6634, 0.1653, 0.0143], ["C", 0.8262, 0.4986, 0.0135], ["C", 0.9992, 0.8337, 0.0137], ["C", 0.9961, 0.3324, 0.0131], ["Si", 0.1657, 0.666, 0.0545], ["Si", 0.3329, 0.9997, 0.0555], ["Si", 0.1656, 0.1661, 0.0551], ["Si", 0.3326, 0.5005, 0.0553], ["Si", 0.4994, 0.8324, 0.056], ["Si", 0.4989, 0.3328, 0.0559], ["Si", 0.6669, 0.6668, 0.0556], ["Si", 0.8334, 0.0003, 0.0557], ["Si", 0.6664, 0.1665, 0.0559], ["Si", 0.8319, 0.5, 0.0553], ["Si", 0.9999, 0.8334, 0.0553], ["Si", 0.9994, 0.3332, 0.0552], ["C", 0.1667, 0.5, 0.0695], ["C", 0.3333, 0.8333, 0.0695], ["C", 0.1667, 1.0, 0.0695], ["C", 0.3333, 0.3333, 0.0695], ["C", 0.5, 0.6667, 0.0695], ["C", 0.5, 0.1667, 0.0695], ["C", 0.6667, 0.5, 0.0695], ["C", 0.8333, 0.8333, 0.0695], ["C", 0.6667, 1.0, 0.0695], ["C", 0.8333, 0.3333, 0.0695], ["C", 0.0, 0.6667, 0.0695], ["C", 0.0, 0.1667, 0.0695], ["Si", 0.1667, 0.5, 0.1114], ["Si", 0.3333, 0.8333, 0.1114], ["Si", 0.1667, 1.0, 0.1114], ["Si", 0.3333, 0.3333, 0.1114], ["Si", 0.5, 0.6667, 0.1114], ["Si", 0.5, 0.1667, 0.1114], ["Si", 0.6667, 0.5, 0.1114], ["Si", 0.8333, 0.8333, 0.1114], ["Si", 0.6667, 1.0, 0.1114], ["Si", 0.8333, 0.3333, 0.1114], ["Si", 0.0, 0.6667, 0.1114], ["Si", 0.0, 0.1667, 0.1114], ["C", 0.1667, 0.6667, 0.1253], ["C", 0.3333, 0.0, 0.1253], ["C", 0.1667, 0.1667, 0.1253], ["C", 0.3333, 0.5, 0.1253], ["C", 0.5, 0.8333, 0.1253], ["C", 0.5, 0.3333, 0.1253], ["C", 0.6667, 0.6667, 0.1253], ["C", 0.8333, 0.0, 0.1253], ["C", 0.6667, 0.1667, 0.1253], ["C", 0.8333, 0.5, 0.1253], ["C", 0.0, 0.8333, 0.1253], ["C", 0.0, 0.3333, 0.1253], ["Si", 0.1667, 0.6667, 0.1671], ["Si", 0.3333, 0.0, 0.1671], ["Si", 0.1667, 0.1667, 0.1671], ["Si", 0.3333, 0.5, 0.1671], ["Si", 0.5, 0.8333, 0.1671], ["Si", 0.5, 0.3333, 0.1671], ["Si", 0.6667, 0.6667, 0.1671], ["Si", 0.8333, 0.0, 0.1671], ["Si", 0.6667, 0.1667, 0.1671], ["Si", 0.8333, 0.5, 0.1671], ["Si", 0.0, 0.8333, 0.1671], ["Si", 0.0, 0.3333, 0.1671], ["C", 1.0, 0.5, 0.1808], ["C", 0.1667, 0.8333, 0.1808], ["C", 0.0, 0.0, 0.1808], ["C", 0.1667, 0.3333, 0.1808], ["C", 0.3333, 0.6667, 0.1808], ["C", 0.3333, 0.1667, 0.1808], ["C", 0.5, 0.5, 0.1808], ["C", 0.6667, 0.8333, 0.1808], ["C", 0.5, 1.0, 0.1808], ["C", 0.6667, 0.3333, 0.1808], ["C", 0.8333, 0.6667, 0.1808], ["C", 0.8333, 0.1667, 0.1808], ["Si", 1.0, 0.5, 0.2227], ["Si", 0.1667, 0.8333, 0.2227], ["Si", 0.0, 0.0, 0.2227], ["Si", 0.1667, 0.3333, 0.2227], ["Si", 0.3333, 0.6667, 0.2227], ["Si", 0.3333, 0.1667, 0.2227], ["Si", 0.5, 0.5, 0.2227], ["Si", 0.6667, 0.8333, 0.2227], ["Si", 0.5, 1.0, 0.2227], ["Si", 0.6667, 0.3333, 0.2227], ["Si", 0.8333, 0.6667, 0.2227], ["Si", 0.8333, 0.1667, 0.2227], ["C", 0.1667, 0.6667, 0.2367], ["C", 0.3333, 0.0, 0.2367], ["C", 0.1667, 0.1667, 0.2367], ["C", 0.3333, 0.5, 0.2367], ["C", 0.5, 0.8333, 0.2367], ["C", 0.5, 0.3333, 0.2367], ["C", 0.6667, 0.6667, 0.2367], ["C", 0.8333, 0.0, 0.2367], ["C", 0.6667, 0.1667, 0.2367], ["C", 0.8333, 0.5, 0.2367], ["C", 0.0, 0.8333, 0.2367], ["C", 0.0, 0.3333, 0.2367], ["H", 0.1667, 0.6667, 0.2603], ["H", 0.3333, 0.0, 0.2603], ["H", 0.1667, 0.1667, 0.2603], ["H", 0.3333, 0.5, 0.2603], ["H", 0.5, 0.8333, 0.2603], ["H", 0.5, 0.3333, 0.2603], ["H", 0.6667, 0.6667, 0.2603], ["H", 0.8333, 0.0, 0.2603], ["H", 0.6667, 0.1667, 0.2603], ["H", 0.8333, 0.5, 0.2603], ["H", 0.0, 0.8333, 0.2603], ["H", 0.0, 0.3333, 0.2603], ["Ga", 0.2044, 0.6803, 0.67], ["O", 0.9621, 0.614, 0.7359], ["Ga", 0.0992, 0.3503, 0.9289], ["O", 0.9575, 0.2979, 0.7423], ["Ga", 0.0433, 0.4926, 0.7226], ["O", 0.8263, 0.8676, 0.9143], ["O", 0.4044, 0.0984, 0.7983], ["O", 0.1107, 0.9212, 0.9111], ["O", 0.6581, 0.9833, 0.9225], ["O", 0.9327, 0.7725, 0.857], ["O", 0.0132, 0.4476, 0.9115], ["O", 0.0145, 0.981, 0.6431], ["Al", 0.084, 0.4722, 0.8758], ["O", 0.4991, 0.2283, 0.8604], ["O", 0.8304, 0.1521, 0.6422], ["Al", 0.9327, 0.7982, 0.933], ["Ga", 0.5024, 0.3356, 0.6651], ["Al", 0.8273, 0.9032, 0.7787], ["O", 0.3072, 0.8387, 0.6939], ["Al", 0.8737, 0.4595, 0.9297], ["O", 0.5274, 0.0011, 0.6451], ["O", 0.5879, 0.3725, 0.8071], ["O", 0.0762, 0.0856, 0.8579], ["O", 0.6551, 0.7869, 0.8523], ["O", 0.2663, 0.9354, 0.8518], ["Al", 0.5135, 0.8195, 0.9444], ["O", 0.9859, 0.4775, 0.6403], ["Al", 0.8345, 0.0076, 0.9424], ["O", 0.6909, 0.939, 0.7988], ["O", 0.6312, 0.3033, 0.964], ["O", 0.7584, 0.7212, 0.7998], ["O", 0.1418, 0.3478, 0.8021], ["Al", 0.4551, 0.077, 0.8361], ["Al", 0.3286, 0.235, 0.7138], ["O", 0.1676, 0.8526, 0.9625], ["O", 0.1902, 0.9316, 0.7495], ["Al", 0.2287, 0.3807, 0.6798], ["O", 0.1706, 0.5034, 0.6938], ["O", 0.8067, 0.1492, 0.9634], ["O", 0.6908, 0.4338, 0.7586], ["Al", 0.7762, 0.8734, 0.7176], ["O", 0.0104, 0.6445, 0.6804], ["O", 0.4522, 0.078, 0.918], ["O", 0.3574, 0.188, 0.6421], ["Al", 0.8616, 0.5957, 0.8731], ["O", 0.8886, 0.3783, 0.7965], ["O", 0.0139, 0.8887, 0.6943], ["Al", 0.333, 0.4738, 0.8129], ["O", 0.1591, 0.5467, 0.7595], ["O", 0.968, 0.1586, 0.9172], ["O", 0.6481, 0.7228, 0.7003], ["Al", 0.0342, 0.3791, 0.7768], ["O", 0.1691, 0.3407, 0.9634], ["Al", 0.4031, 0.2708, 0.7864], ["O", 0.4977, 0.3617, 0.9114], ["O", 0.8463, 0.6815, 0.9632], ["Ga", 0.6628, 0.6623, 0.6648], ["O", 0.3193, 0.6585, 0.6429], ["Ga", 0.7734, 0.1869, 0.7239], ["Ga", 0.1112, 0.9354, 0.8696], ["Al", 0.5452, 0.2417, 0.8983], ["O", 0.7645, 0.0408, 0.8661], ["O", 0.661, 0.1597, 0.7599], ["O", 0.1528, 0.1979, 0.6979], ["O", 0.215, 0.7861, 0.8017], ["Ga", 0.2745, 0.0017, 0.9372], ["O", 0.5022, 0.4931, 0.9654], ["Al", 0.2859, 0.6942, 0.7797], ["O", 0.4959, 0.7244, 0.9067], ["O", 0.3151, 0.2705, 0.82], ["O", 0.5286, 0.5089, 0.6417], ["O", 0.6702, 0.3431, 0.6427], ["Al", 0.512, 0.389, 0.8446], ["O", 0.868, 0.8276, 0.7457], ["Al", 0.4913, 0.3446, 0.949], ["Ga", 0.7736, 0.4942, 0.7222], ["Ga", 0.1113, 0.1687, 0.8191], ["O", 0.3375, 0.1719, 0.9626], ["O", 0.4453, 0.1806, 0.6954], ["O", 0.9828, 0.0275, 0.7966], ["Ga", 0.845, 0.4653, 0.6651], ["O", 0.6385, 0.0592, 0.6966], ["O", 0.1723, 0.3309, 0.6436], ["Al", 0.0127, 0.7957, 0.6615], ["O", 0.6723, 0.8368, 0.6436], ["Al", 0.6522, 0.9415, 0.8359], ["O", 0.4789, 0.92, 0.839], ["O", 0.3406, 0.6433, 0.8113], ["Al", 0.2985, 0.9403, 0.7772], ["O", 0.8475, 0.0131, 0.6902], ["O", 0.6928, 0.5398, 0.8546], ["O", 0.3465, 0.235, 0.751], ["Al", 0.7052, 0.0081, 0.6637], ["O", 0.1635, 0.8254, 0.6408], ["O", 0.9988, 0.3009, 0.8544], ["Ga", 0.9571, 0.1392, 0.8776], ["O", 0.6997, 0.5031, 0.6864], ["O", 0.3979, 0.3985, 0.6917], ["Al", 0.6399, 0.1322, 0.9408], ["Al", 0.6089, 0.9765, 0.7684], ["O", 0.2409, 0.6385, 0.8648], ["O", 0.8387, 0.6862, 0.6422], ["Al", 0.02, 0.0491, 0.679], ["Ga", 0.0281, 0.8124, 0.7315], ["O", 0.4229, 0.4959, 0.8491], ["Ga", 0.6789, 0.8653, 0.8921], ["O", 0.2135, 0.4166, 0.8944], ["O", 0.9697, 0.9807, 0.9625], ["O", 0.5078, 0.9852, 0.9647], ["Ga", 0.377, 0.5771, 0.8816], ["O", 0.9321, 0.4926, 0.8584], ["O", 0.6704, 0.8451, 0.9649], ["O", 0.8368, 0.3702, 0.7038], ["O", 0.4204, 0.8687, 0.7657], ["O", 0.8836, 0.6165, 0.9112], ["Al", 0.2919, 0.7756, 0.8371], ["Al", 0.6955, 0.2955, 0.7875], ["Ga", 0.852, 0.3196, 0.8366], ["O", 0.3585, 0.6881, 0.9628], ["O", 0.7333, 0.9578, 0.7463], ["O", 0.6677, 0.1852, 0.8233], ["O", 0.9554, 0.4746, 0.9637], ["Ga", 0.6423, 0.5445, 0.7825], ["Al", 0.7623, 0.719, 0.8391], ["O", 0.7205, 0.2881, 0.9136], ["Ga", 0.4474, 0.0145, 0.6833], ["O", 0.45, 0.4818, 0.7836]]}, "definitions": "The barrier for holes is the channel's valence edge less the insulator's, and that for electrons is the insulator's conduction edge less the channel's. By our own rule, the glass's valence edge passes over one filled level for every 20 anions, which in oxides usually puts it 0.2 to 0.7 eV under the highest, and with nitrogen can put it further. Its conduction edge passes over up to as many empty levels that are spread over fewer than ten atoms.", "run_times": ["r²SCAN and HSE06 on the channel's crystal (8 atoms): 8 s on 16 vCPUs (Intel Xeon).", "melt, quench and vibrations of the glass with PET-MAD, 6 runs (125 atoms): 2,132 to 4,314 s each on 4 vCPUs (AMD EPYC).", "r²SCAN relaxation of the glass in the DFT code, 6 runs (125 atoms): 94 to 353 s each on 16 vCPUs (AMD EPYC, Intel Xeon).", "levels of the glass in the DFT code, once with HSE06 and twice with dielectric-dependent PBE0, 6 runs (125 atoms): 272 to 484 s each on 16 vCPUs (AMD EPYC, Intel Xeon).", "melt and quench of the insulator on the channel with PET-MAD, 10 runs (295 atoms): 726 to 2,389 s each on 16 vCPUs (AMD EPYC, Intel Xeon).", "r²SCAN relaxation of the stack in the DFT code, 10 runs (391 atoms): 190 to 354 s each on 16 vCPUs (Intel Xeon)."]}